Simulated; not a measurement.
{"what": "Modifying a surface, as before an etch: OH replaced by Br, on hydroxylated bixbyite Y₂O₃(111), with 3.1 bridging OH per nm²", "coverage": "1 exchange in the cell, which is 0.5 per nm², or 1 for each (1×1) cell of the unreconstructed face", "series": "The coverage changes, through 1, 2, 4 and 6 in the cell.", "method": "Plane-wave PAW DFT in our DFT code, with a smooth cutoff centred on 570 eV, a Γ-centred 2×2 mesh, a dipole correction, and Gaussian smearing of 0.02 eV, extrapolated to zero. Slabs and gases were relaxed in r²SCAN+rVV10. RPBE, rev-vdW-DF2 and HSE06 are single points on the r²SCAN+rVV10 structures and lattice, and of those only rev-vdW-DF2 has dispersion. The cell keeps the untreated lattice, so a modified layer can be strained. Energies have no zero-point, thermal or spin–orbit terms, and none is a barrier. Each slab's energy had a search for lower electronic states, spin-polarised ones included (a lighter one in HSE06). Each gas is the lowest of a few shapes, in each functional's own lowest spin, which needn't be the measured ground state.", "starting_surface": "Y₄₈H₁₂O₇₈, over 194.0 Å². The slab was cut from the bulk crystal, with 3 trilayers, of which the lowest is held. Water was split on it, at places that were sought with the learned potential PET-MAD and ranked in r²SCAN+rVV10. Its back has the same ending, which is held too.", "search": "Basin hopping with short anneals, on the learned potentials PET-MAD-XS and PET-MAD-S (1.6), which have no spin, tried 6,437 structures, with the added atoms on the surface, in its bonds and beneath it. The lowest structures with other added elements were also tried here, first on a learned potential. The surface's own atoms could move, but none was added or lost beyond the exchange, which fixes only the net composition. A structure didn't count if a molecule had come off (but for a hydride that hydrogen bonds hold), if two like added atoms had bonded, if one lay among the held atoms, or if it stood over 6 Å above the starting top. DFT calculated 16 of them and relaxed 13, with PET-MAD-S choosing the optimiser's steps. The lowest in this cell needn't be the real surface's form, nor one that it can reach.", "known_errors": "This surface's values haven't been checked against measurements. On elemental metals, r²SCAN+rVV10 overbound 14 measured adatoms by a mean 12% of their bonds (0.41 eV), and RPBE erred by 5%. Against nine measured enthalpies of reactions among main-group gases, the bare electronic energies were off by a mean 2% (0.16 eV) in r²SCAN+rVV10, 8% in RPBE, 5% in rev-vdW-DF2 and 2% in HSE06. Against four of tungsten's fluorides, which also lack spin–orbit coupling, r²SCAN+rVV10 overbound by a mean 7% (0.9 eV). Removal energies haven't been checked against measurements, and aren't etch rates. They can jump by several eV between coverages, with how well the hole heals. Of about 1,600 whose remaining atoms another calculation also reached, a fifth were over 10% lower with the rest in its lowest known form. RPBE's removal energies can be far below the others'. In one test each on Si, TiN and HfO₂, relaxing the slabs in RPBE at its own volume raised them by 1, 5 and 19% (up to 0.65 eV), which closed under a fifth of that difference. A second search, twice as hard and from another seed, ended over 0.05 eV a cell above or below the first in 3 of 78 plain overlayers, and in 33 of 76 rebuilt layers. Those 33 differed by a median 3% of the mean reaction energy (0.04 eV), and four by over 10%. On the same structures and one k-point, VASP differed from our DFT code by a mean 0.7% in both 173 reaction energies (0.01 eV) and 100 removal energies (0.03 eV).", "lowest_structure_in_r²SCAN+rVV10": "The added atoms lie on the surface, and break none of its back bonds.", "reaction_energies_eV (negative is downhill)": [{"reaction": "OH(surface) + HBr(g) → Br(surface) + H₂O(g)", "mean_from_the_starting_surface": {"r²SCAN+rVV10": -1.25, "RPBE": -1.01, "rev-vdW-DF2": -1.1, "HSE06": -1.24}, "methods_on_its_sign": "they agree"}, {"reaction": "OH(surface) + 1/2 Br₂(g) → Br(surface) + 1/2 O₂(g) + 1/2 H₂(g)", "mean_from_the_starting_surface": {"r²SCAN+rVV10": 0.71, "RPBE": 0.87, "rev-vdW-DF2": 0.88, "HSE06": 0.84}, "methods_on_its_sign": "they agree"}], "the_modified_layer": {"about": "All in r²SCAN+rVV10, as means over each group. For the surface's own atoms, two numbers are the values before and after the modification. Bonds are judged by distance. A back bond joins two of the starting surface's atoms, other than H and terminal groups, and counts as broken once it's 25% longer or another atom has gone into it. ICOHP (more negative for a stronger covalent bond, and not a bond energy) and the bond order ICOBI come from our DFT code's own, still provisional projection, and compare only between bonds of the same elements. Bader's charges are left out where their basins are in doubt. Löwdin's depend on the projection, and show only trends. An H on an anion can lie near enough to Y to count as bonded to it, here and in the removals, which is only a contact.", "added_atoms": [{"atoms": "1 Br, bonded to 3 Y", "height_over_those_Å": 2.09, "Bader_charge_e": -0.81, "Löwdin_charge_e": -0.42, "Br–Y": {"length_Å": 3.096, "range_Å": [2.98, 3.2], "ICOHP_eV": -1.83, "ICOBI": 0.29}}], "lowest_and_highest_added_atom_over_the_starting_top_Å": [-0.2, -0.2], "mean_distance_to_the_nearest_like_added_atom_Å": {"Br": 14.97}, "the_surface's_atoms": [{"atoms": "3 Y, bonded to 1 Br of the added atoms", "rise_Å": -0.02, "Bader_charge_e": [2.23, 2.2], "change_of_Löwdin_charge_e": -0.06, "back_bonds_an_atom": {"before": 6.0, "kept": 5.0, "lost_in_the_exchange": 1.0}, "kept_back_bonds": {"to": "O", "length_Å": [2.276, 2.264], "ICOHP_eV": [-3.66, -3.74], "ICOBI": [0.492, 0.505]}}], "broken_back_bonds_in_the_cell": 0}, "levels_eV": {"about": "The edges are the highest filled and lowest empty levels on the mesh, from the vacuum over the top face. The whole slab's are often states of its untreated back, so the upper half's take only levels with a third or more of their weight above about the starting slab's middle, and can jump by 1 eV or more as a level crosses that share. They are a thin slab's, which may be surface states, and aren't the bulk's ionisation energy or electron affinity.", "edges": {"r²SCAN+rVV10": {"before": {"whole_slab": [-5.11, -1.26], "upper_half": [-5.11, -1.26]}, "after": {"whole_slab": [-5.51, -1.6], "upper_half": [-5.51, -1.36]}}, "HSE06": {"before": {"whole_slab": [-5.78, -1.14], "upper_half": [-5.78, -1.14]}, "after": {"whole_slab": [-6.18, -1.49], "upper_half": [-6.18, -1.26]}}}, "rise_of_the_vacuum_level_over_the_held_atoms'_potential": {"r²SCAN+rVV10": 0.4, "RPBE": 0.39, "rev-vdW-DF2": 0.38, "HSE06": 0.41}}, "other_structures": {"others_that_r²SCAN+rVV10_relaxed_to_within_0.01_to_0.2_eV_a_cell": 5, "some_with_other_sites_or_bonds (which needn't be the next lowest)": [{"r²SCAN+rVV10_energy_above_this_one_eV_a_cell": 0.39, "added_atoms": "1 Br bonded to 3 Y. Broken bonds of the surface's own: 2. New ones: 2."}]}, "structure": {"about": "Relaxed in r²SCAN+rVV10, in Cartesian Å, and without its 89 deepest atoms.", "cell": [[14.966, 0.0, 0.0], [-7.483, 12.961, 0.0], [0.0, 0.0, 30.0]], "added": ["Br -3.78 8.82 12.45"], "others": ["H 1.95 11.83 12.64", "H 1.77 5.35 12.64", "H -0.27 2.04 12.49", "H 5.85 11.69 12.49", "H -5.55 12.07 12.48", "O 2.03 11.97 11.69", "O 1.86 5.22 11.69", "O -0.05 2.03 11.56", "O 5.74 11.90 11.55", "O -5.72 11.99 11.54", "O 11.36 2.31 11.09", "O 3.81 1.97 11.09", "O 7.25 8.67 11.05", "O 5.71 5.50 10.92", "O 7.35 2.19 10.92", "O 9.39 5.24 10.90", "O 4.00 8.57 10.87", "O -2.05 5.17 10.86", "O -1.94 12.17 10.84", "Y 11.32 0.14 10.57", "Y 1.95 3.08 10.57", "Y 7.64 6.57 10.56", "Y 5.45 3.33 10.54", "Y 9.35 3.03 10.54", "Y 9.11 9.77 10.53", "Y 3.65 6.43 10.42", "Y 0.09 12.92 10.42", "Y -3.73 6.49 10.41", "Y -0.01 0.01 10.29", "Y -3.87 12.90 10.22", "Y -1.75 3.14 10.21", "Y 5.60 9.86 10.20", "Y -0.20 6.24 10.16", "Y 2.18 9.66 10.15", "Y -1.93 10.04 10.14", "O -1.87 7.80 9.87", "O 1.64 7.47 9.85", "O 0.21 10.66 9.84", "O 9.52 7.85 9.64", "O 3.44 4.29 9.59", "O 9.54 0.83 9.58", "O -4.04 10.63 9.55", "O 0.28 4.12 9.52", "O 3.77 11.14 9.52", "O 1.64 1.11 9.35", "O 13.18 0.86 9.34", "O 7.61 10.99 9.33"]}, "second_code": {"method": "r²SCAN+rVV10 single points on the same structures, in our DFT code and in VASP (600 eV), in eV. Both use one k-point, so they compare the codes and aren't converged values.", "OH(surface) + HBr(g) → Br(surface) + H₂O(g)": {"our DFT code": -1.25, "VASP": -1.24}}, "run_times": ["r²SCAN+rVV10 relaxation of the starting surface in our DFT code, with other functionals' single points (138 atoms): 993 s on 16 vCPUs (AMD EPYC).", "r²SCAN+rVV10 relaxations of a gas in our DFT code, with other functionals' single points, 5 runs (2 to 3 atoms): 29 to 800 s each on 8 vCPUs (AMD EPYC).", "relaxations with the treatment undone, on the learned potential PET-MAD-S (1.6): 118 s on 16 vCPUs (Intel Xeon).", "HSE06 single points in our DFT code, from r²SCAN+rVV10's states, 2 runs (137 to 138 atoms): 2,179 to 5,564 s each on 32 vCPUs (AMD EPYC, Intel Xeon).", "basin hopping on the learned potentials PET-MAD-XS and PET-MAD-S (1.6), 2 runs (137 atoms): 1,351 to 2,014 s each on 16 vCPUs (AMD EPYC).", "r²SCAN+rVV10 relaxations of a coverage's candidates in our DFT code, with other functionals' single points (137 atoms): 7,114 s on 16 vCPUs (AMD EPYC 9755).", "relaxations with a learned potential, and not DFT (137 atoms): 2 s on one shared H100.", "a look for atoms to remove, on the learned potential PET-MAD-S (1.6): 2 s on 16 vCPUs (Intel Xeon).", "single point with r²SCAN+rVV10 in our DFT code, 2 runs (137 to 138 atoms): 197 to 894 s each on 16 vCPUs (Intel Xeon)."]}